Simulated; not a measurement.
{"material": "amorphous La₅₃Al₂₉Sr₁₈ oxide", "nominal_atomic_percent": {"Al": 12.03, "La": 21.99, "O": 58.51, "Sr": 7.47}, "how_its_cells_were_made": "The learned potential PET-MAD-S 1.6 cooled 6 melts of about 100 atoms (starting temperature 3700 to 4400 K) at 81 to 96 K/ps, with its pressure corrected to DFT's, to 45% of their starting temperature, and then to 300 K in a few ps. VASP, in r²SCAN+rVV10 without spin, then relaxed each glass's atoms and volume at 0 K. Springs kept the hot anions from pairing. So fast a quench leaves more disorder than a real glass has, and the composition may really crystallise or unmix.", "cell": "Number 2 of 6. One cell's values scatter about the glass's.", "atoms_in_the_cell": {"Al": 12, "La": 22, "O": 59, "Sr": 8}, "structure": {"method": "A learned potential's quench, last relaxed in r²SCAN+rVV10 by our DFT code.", "cubic_cell_side_angstrom": 11.772, "positions_angstrom": {"Al": [[6.69, 8.58, 10.84], [4.71, 7.1, 6.42], [1.0, 1.61, 9.68], [9.66, 4.68, 5.87], [2.03, 4.75, 1.02], [6.19, 3.18, 9.4], [0.48, 2.07, 1.04], [2.52, 3.03, 3.45], [10.31, 0.01, 8.52], [2.64, 0.51, 3.04], [0.08, 11.1, 3.62], [6.54, 2.55, 0.76]], "La": [[11.67, 8.26, 2.22], [4.68, 9.88, 1.09], [10.43, 7.77, 5.77], [7.32, 4.92, 3.43], [3.76, 1.12, 7.33], [6.12, 0.6, 3.69], [3.29, 4.38, 8.93], [11.1, 5.19, 8.85], [0.82, 9.66, 8.16], [11.37, 4.93, 3.24], [7.59, 6.15, 8.4], [9.4, 11.19, 5.42], [1.27, 10.56, 0.08], [1.91, 7.3, 11.05], [9.52, 2.48, 10.7], [0.1, 2.41, 6.21], [2.71, 9.32, 5.29], [9.34, 2.02, 2.99], [6.63, 9.7, 6.84], [7.53, 8.75, 3.04], [3.71, 1.48, 11.71], [1.82, 5.74, 6.07]], "O": [[3.1, 4.3, 2.38], [1.61, 1.83, 2.4], [6.44, 7.05, 6.58], [10.12, 3.27, 4.93], [5.94, 4.9, 9.5], [3.11, 5.1, 11.45], [2.72, 1.85, 9.37], [6.96, 9.34, 9.24], [1.16, 8.11, 6.51], [8.34, 11.52, 3.13], [4.47, 8.83, 6.78], [1.19, 1.24, 11.43], [8.62, 4.42, 7.22], [7.95, 1.55, 0.52], [9.43, 11.64, 10.05], [1.31, 3.75, 4.46], [9.84, 7.19, 8.13], [0.6, 3.78, 0.93], [5.2, 2.78, 7.99], [11.59, 10.7, 1.92], [10.25, 10.18, 7.72], [1.23, 6.28, 1.45], [5.46, 10.06, 3.34], [9.47, 7.78, 2.12], [7.67, 7.16, 10.72], [11.56, 8.63, 11.43], [11.11, 0.75, 4.32], [10.61, 1.58, 1.06], [7.28, 2.69, 4.11], [7.15, 0.01, 5.78], [2.01, 3.5, 7.14], [2.12, 9.39, 10.02], [9.35, 4.32, 2.35], [11.59, 2.84, 9.33], [1.44, 6.03, 9.16], [3.1, 11.57, 1.54], [4.98, 8.15, 11.09], [6.87, 4.21, 1.2], [9.93, 1.11, 7.2], [3.8, 5.99, 7.41], [11.2, 9.69, 4.44], [3.51, 1.65, 4.1], [0.28, 0.15, 8.98], [5.38, 1.62, 1.68], [1.81, 11.1, 3.96], [7.18, 9.71, 0.35], [8.39, 9.05, 5.25], [2.53, 8.77, 1.26], [7.68, 2.3, 9.25], [5.62, 2.61, 10.97], [3.68, 7.03, 4.94], [11.29, 5.05, 6.47], [5.37, 11.52, 8.0], [4.57, 11.3, 11.0], [9.21, 5.93, 4.74], [2.42, 10.82, 7.04], [9.49, 4.74, 10.38], [0.32, 6.85, 4.15], [6.18, 6.86, 2.43]], "Sr": [[3.67, 6.78, 2.65], [9.24, 11.17, 0.84], [9.52, 8.9, 9.8], [7.64, 2.22, 6.81], [5.54, 5.74, 11.69], [4.26, 9.69, 9.13], [6.83, 0.08, 10.08], [8.92, 5.93, 0.55]]}}, "density": {"method": "The volume that VASP's r²SCAN+rVV10 gave after the learned potential's quench.", "known_error": "It was 4% from the measured density (root mean square) in 45 oxide glasses and dense films.", "g_per_cm3": 5.11}, "thermal_conductivity": {"method": "Calculated by the harmonic theory of Allen and Feldman, in r²SCAN+rVV10 without spin, by our plane-wave PAW DFT code. That relaxed the cell's atoms again at its volume, to 0.003 eV/Å, and found its force constants by perturbation theory, at 500 eV and Γ. They were interpolated to 4×4×4 wavevectors, with the long-ranged forces of the Born charges. A mode's diffusivity sums its couplings to the others by the heat flux, and we gave that sum's delta function a Gaussian's standard deviation of 0.87 meV, which is four spacings of the lower half of the modes. The modes have Bose–Einstein statistics, and the structure is frozen at every temperature. Anharmonicity, the long free paths of sound waves, any electrons' heat and a film's interfaces are left out.", "known_error": "It usually reads low, and it failed its check on films. For about 55 bulk oxide glasses at room temperature, it gave a median 0.8 of the measured value, and 0.65 to 1.1 for eight in ten. About a quarter of those were measured as diffusivities, which we multiplied by our own heat capacities. For 19 oxide and nitride films the median was 0.8 too, but that range was 0.5 to 1.6, and it predicted the changes between one laboratory's films no better than assuming none. In–Zn and In–Ga–Zn oxides read 0.45 to 0.75, and no oxide of Hf or Zr could be checked. Other temperatures are nearly unchecked, and the cold values can be much lower still, as Si₃N₄'s was at 100 K.", "cautions": ["Some of these results are doubtful; see the notes after them."], "at_300_k_w_per_m_k": 0.702, "along_x_y_and_z_at_300_k_w_per_m_k": [0.666, 0.759, 0.679], "by_temperature_w_per_m_k": {"100 K": 0.406, "150 K": 0.532, "200 K": 0.613, "250 K": 0.666, "300 K": 0.702, "400 K": 0.743, "500 K": 0.766, "600 K": 0.779}, "notes_on_the_results": {"cautions": ["In this cell, some interpolated modes away from Γ are imaginary, and are left out."]}}, "dielectric_response": {"method": "Perturbation theory in r²SCAN+rVV10 by our DFT code, on a shifted 2×2×2 mesh, with the ions' part from the harmonic modes at Γ. One soft mode can dominate that part in a cell.", "known_error": "These weren't themselves checked against measurements. In 356 oxide cells both constants were a median 2% above those of a method in VASP, whose static constant erred by about 25% against measured oxides. That one was 1.6 to 1.8 times too high for five of nine films with much La or Zr, and only 0.4 to 0.6 of the four highest measured constants, those of Nb₂O₅, SrTa₂O₆, LaLuO₃ and a bismuth borate.", "electronic_dielectric_constant": 3.64, "static_dielectric_constant": 20.3, "mean_born_charges_e": {"Al": 2.55, "La": 3.91, "O": -2.31, "Sr": 2.47}}, "run_times": ["r²SCAN+rVV10 relaxation, perturbation theory with a field and Allen–Feldman sums in our DFT code (101 atoms): 639 s on 16 vCPUs (AMD EPYC)."]}